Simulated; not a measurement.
{"formula": "Mo2B", "space_group": "I4/mcm", "property": "dilute substitutional solute", "of": {"solute": "Cu"}, "method": {"name": "r²SCAN supercell, relaxed in a fixed cell and corrected for its strain", "program": "dft", "known_error": "In pure non-magnetic metals, plain r²SCAN missed 22 measured heats of solution by 0.13 eV on average and up to 0.5, 32 changes of volume by 0.6 Å³ and up to 3.8, with transition metals' the worst, and 18 bindings with a vacancy by 0.07 eV and up to 0.2, and all three heats at saturation were 0.3 to 0.7 eV too high; no compound was checked."}, "notes": ["One atom of Cu took the place of one of Mo or B in a supercell of 96 atoms that repeats every 11.1 Å, and the atoms were relaxed in the fixed cell. Each of two unlike sites was calculated."], "caution": "The crystal's structure or ground state is in some doubt; see the notes after the results.", "structure": {"cell": {"a": 5.539, "c": 4.749}, "sites": [["Mo", "8h", 0.1695, 0.6695, 0], ["B", "4a", 0, 0, 0.25]], "relaxed_in": "r²SCAN", "starting_structure": "a measured one from the Crystallography Open Database"}, "values": {"heat_of_solution_from_its_element_eV": null, "heat_of_solution_at_saturation_eV": null, "change_of_volume_Å3_per_solute_atom": null}, "ground_state": {"method": "r²SCAN", "program": "dft", "energy_above_hull_meV_per_atom": 24, "magnetic_order": "none"}, "notes_on_the_results": {"notes": ["With the Cu on Mo or B, a check fails. The crystal itself has a lower form, into which the defect lets it relax. With the atom put back, the supercell of 96 atoms relaxes to 6 meV per atom under the crystal, or 0.55 eV in all. There B has moved furthest, by 0.18 Å, and to within 0.1 Å the space group is I4/m. In a metal, so small a gain may come from the sampling of k-points. So the numbers below are only as calculated, and none counts as a value.", "Its heat of solution on Mo is 1.20 eV, counted from fcc Cu (space group Fm-3m). By these energies the host lies above a mixture of other phases, and so can't grow in equilibrium. The conditions that those would set stand in for its growth, with a chemical potential, counted from the element at 0 K, of 0.00 eV for Mo. The heat would be 1.25 eV on B. None of the compounds of Cu that were calculated would form first in that growth, so the heat at saturation is the same. The higher the heat at saturation, the less dissolves. The host lies 24 meV per atom above its competing phases of other formulas, and is taken as level with them for the chemical potentials, which is a convention: setting them by the host and some of those phases could move a heat by many times that much.", "With the Cu on Mo, relaxing moves the nearest atoms: 4 B by between 0.09 Å inwards and 0.14 Å outwards; 3 Mo by 0.01 Å inwards on average. The Cu ends 0.03 Å off the site, and as nearest neighbours has 4 B at 2.28 to 2.53 Å and 3 Mo at 2.67 Å. By the cell's stress and the host's bulk modulus, each atom of Cu would shrink the crystal by 3.0 Å³, or 25% of a mean atom's volume. The solute is set against the supercell relaxed without it, which lies 0.55 eV under the undistorted crystal. The Cu has next to no moment.", "No site between the atoms was calculated. Each cell was relaxed again after the Cu had been pushed 0.3 Å off its place, so that no symmetry could hold it. That lowered the cell's energy by 0.58 eV for the lone Cu on Mo and 0.41 eV for the lone Cu on B, and the results above are for those forms. A lower form may still have been missed. Zero-point motion and the entropy of vibrations are left out.", "The remaining notes are on the crystal's structure and ground state.", "Learned potentials relaxed some other structures of this formula and put them higher, and DFT didn't calculate them, so one may still be lower."]}, "run_times": {"this_property": ["Choice of a supercell: 4 s on 16 vCPUs (AMD EPYC).", "r²SCAN single point (6 atoms, 2,352 k-points): 22 s on 16 vCPUs (AMD EPYC).", "r²SCAN single point, 12 runs: from 24 s (6 atoms, 2,352 k-points) to 7.8 min (96 atoms, 147 k-points) on 16 vCPUs (AMD EPYC), summing to 39 min.", "r²SCAN relaxation in a fixed cell, 8 runs (96 atoms, 16 k-points): from 29 s (4 steps) to 2.6 min (8 steps) on 16 vCPUs (AMD EPYC), summing to 11 min.", "Together these used 13 vCPU-hours.", "Its runs, timed or not, include those on the perfect crystal, but not any shared ones behind its elements' energies and its competing phases."]}}